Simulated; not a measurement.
{"formula": "Cs2Y2PuS6", "space_group": "C2/m", "property": "band gap", "method": {"name": "HSE06, without phonons or spin–orbit coupling", "program": "dft", "known_error": "We have no test on such magnets, and in our tests on four magnetic dioxides of actinides HSE06 missed the measured gap by 0.3 eV on average."}, "notes": ["Whether the gap is direct is judged in the zone of the magnetic cell, which is twice as large as the crystal's primitive cell and folds its bands.", "Spin–orbit coupling, which is left out, splits a partly filled f shell, and may change this gap markedly.", "The remaining notes are on the crystal's structure and ground state.", "A partly filled 5f shell has several states in r²SCAN, and a calculation can end in one that is up to 0.1 eV per atom above the lowest, with another gap and another ranking of the magnetic orders.", "r²SCAN puts the filled 5f levels of plutonium too high and the empty ones too low, so the real gap may be much wider than r²SCAN's.", "r²SCAN+rVV10 can choose the wrong magnetic order, or give one to a crystal that really has none."], "caution": "The crystal's structure or ground state is in some doubt; see the notes after the results.", "values": {"band_gap_eV": 2.18, "gap_type": "indirect", "least_direct_gap_eV": 2.24, "band_gap_with_spin_orbit_eV": null}, "structure": {"cell": {"a": 6.93, "b": 12.049, "c": 8.497, "beta": 106.26}, "sites": [["Cs", "4g", 0, 0.1685, 0], ["Y", "4h", 0, 0.3335, 0.5], ["Pu", "2c", 0, 0, 0.5], ["S", "4i", 0.2663, 0, 0.3216], ["S", "8j", 0.2238, 0.1647, 0.6783]], "relaxed_in": "r²SCAN+rVV10", "starting_structure": "a calculated one from the Alexandria database"}, "ground_state": {"method": "r²SCAN+rVV10", "program": "dft", "energy_above_hull_meV_per_atom": 8, "band_gap_eV": 0.9, "band_gap_with_spin_orbit_eV": 0.83, "magnetic_order": "antiferromagnetic"}, "notes_on_the_results": {"notes": ["HSE06 with spin–orbit coupling isn't set up here for magnets. The change that the coupling makes in r²SCAN+rVV10 would leave a gap of 2.11 eV, but what it does to this partly filled shell there needn't hold in HSE06.", "The remaining notes are on the crystal's structure and ground state.", "The ground state's moments on plutonium are the spins alone, without the orbital moments that spin–orbit coupling brings. The real moments on plutonium, and their order, may be quite different, or they may vanish.", "In its magnetic order, a distortion strains the crystal by up to 0.4% and shifts atoms by up to 0.01 Å, which is averaged out in the structure that is given."]}, "run_times": {"this_property": ["HSE06 single point with band energies, 2 runs (22 atoms, 12 k-points, bands at 6 k-points, spin-polarised): 20 to 28 min each on 32 vCPUs (Intel Xeon).", "PBEsol+U single point, 2 runs (22 atoms, 6 k-points, spin-polarised): 47 to 76 s each on 4 vCPUs (Intel Xeon).", "PBEsol+U search for the lowest filling of the orbitals (22 atoms, 6 k-points, spin-polarised, light settings): 3.7 min on 4 vCPUs (Intel Xeon).", "Together these used 26 vCPU-hours."]}}